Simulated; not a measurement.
{"formula": "SrAl4O7", "space_group": "C2/c", "property": "large polarons", "method": {"name": "r²SCAN, by Fröhlich's model and Feynman's solution of it, from the band masses, the Born charges and the vibrations at Γ", "program": "dft", "known_error": "In our tests on six simple semiconductors and halides, the electrons' coupling lay within 20% of the value that follows from measurements in five (listed by Devreese, arXiv:cond-mat/0004497) and was half of it in CuCl (whose measured phonon we took from memory), and holes, edges of d or f bands and compounds of Pb, Bi or Po weren't tested."}, "notes": ["Masses are in electron masses, at the polar phonons' energy from each band edge, and α is the Fröhlich coupling. The model leaves out short-range forces, which can trap a carrier whatever its α.", "The remaining notes are on the crystal's structure and ground state.", "The gap in r²SCAN is typically 20 to 30% too narrow, by our tests."], "values": {"electron_frohlich_coupling": 2.42, "electron_polaron_binding_meV": 157, "electron_polaron_mass_m_e": 0.72, "hole_frohlich_coupling": 7.7, "hole_polaron_binding_meV": null, "hole_polaron_mass_m_e": null, "mean_longitudinal_polar_phonon_meV": 63}, "structure": {"cell": {"a": 13.058, "b": 9.03, "c": 5.549, "beta": 106.17}, "sites": [["Sr", "4e", 0, 0.1894, 0.25], ["Al", "8f", 0.1214, 0.4402, 0.7654], ["Al", "8f", 0.1686, 0.0867, 0.7941], ["O", "4e", 0, 0.4749, 0.25], ["O", "8f", 0.119, 0.0377, 0.045], ["O", "8f", 0.1249, 0.259, 0.6704], ["O", "8f", 0.1903, 0.445, 0.097]], "relaxed_in": "r²SCAN", "starting_structure": "a measured one from the Crystallography Open Database"}, "ground_state": {"method": "r²SCAN", "program": "dft", "energy_above_hull_meV_per_atom": 12, "magnetic_order": "none"}, "notes_on_the_results": {"notes": ["ε∞ is 2.66 and ε₀ is 7.19, and 1/ε∞ − 1/ε₀, as a mean over directions, is 0.235. The longitudinal polar modes that screen most lie between 23 and 123 meV. One mean stands for them only roughly.", "Electrons, at Γ: the conductivity mass is 0.44, and α uses ⟨√m⟩² = 0.44. Summed over the polar modes, α is 2.42, and with a mean phonon of 63 meV the length √(ħ/2mω) is 11.8 Å. The polaron is bound by 157 meV, and its mass is 0.72.", "Holes, at Γ: the conductivity mass is 2.1, and α uses ⟨√m⟩² = 4.7. Summed over the polar modes, α is 7.70, and with a mean phonon of 63 meV the length √(ħ/2mω) is 3.6 Å. The polaron is bound by 583 meV, and its mass is 250. With the band's anisotropy, the coupling adds to the polaron's mass, to first order, as α = 14.76 would in a round band. By direction and band, the masses run from about 0.63 to 36 or more, so one mass stands for them only roughly. The polaron's binding and mass count as no value, since so strongly coupled a carrier may well trap itself and hop, which a large polaron's model doesn't describe. Many carriers would lie further from the edge than the band was followed, so the conductivity mass and the polaron's mass are rough.", "Each band within 0.12 eV of an edge is calculated out to 0.4 Å⁻¹ from it, and interpolated smoothly between the calculated directions. The conductivity mass is from the carriers' mean squared speed in those bands, by Boltzmann's weights. Their kT is set to two fifths of the phonons' energy, so that a parabolic band's current would be carried at that energy.", "For the coupling and the range of masses, a band is taken as a parabola in each direction, which understates α and the polaron's mass where it flattens further out. Where it doesn't reach the phonons' energy, the parabola is fitted where it comes nearest to that, and is rough. In the coupling, a split-off band counts by its Boltzmann factor at 300 K, or is left out if it's over 0.04 eV away and flat in some direction. A polaron's mass is the conductivity mass times the factor that Feynman's whole solution gives for the ellipsoid that best fits its band."]}, "run_times": {"this_property": ["r²SCAN DFPT Γ-point phonons, permittivity and Born charges with their ground state (24 atoms, 32 k-points, 64-point k-mesh for the field's response in a reduced basis): 5.2 min on 16 vCPUs (AMD EPYC).", "r²SCAN single point with band energies (24 atoms, 32 k-points, bands at 105 k-points): 9 s on 16 vCPUs (AMD EPYC).", "Together these used 86 vCPU-minutes."]}}